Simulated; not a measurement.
{"formula": "C3H5N2NaO4S", "space_group": "P2_1/c", "property": "electric field gradients and quadrupole couplings", "method": {"name": "r²SCAN+rVV10", "program": "dft", "known_error": "In our tests on 74 crystals, 83 quadrupole couplings of various elements lay typically 10% from the measured ones, and within 25% four times in five, though small ones can be far off."}, "notes": ["The gradients are for atoms at rest. Vzz is the tensor's principal value of largest size. A coupling is the size of eQVzz/h, for the isotope's tabulated quadrupole moment Q (Stone, IAEA, INDC(NDS)-0833, 2021). A site's number counts its element's sites in the structure's order.", "Our tests had no ²H, and no ¹⁴N in a molecule. Where water or a CH₃, NH₃ or NH₄ group turns, a measured coupling is an average, and can be far smaller.", "The remaining notes are on the crystal's structure and ground state.", "The gap in r²SCAN+rVV10 is typically 20 to 30% too narrow, by our tests."], "caution": "Some of these results are doubtful; see the notes after them.", "values": {"sites": {"Na": {"Vzz_1e21_V_per_m2": 0.46, "asymmetry": 0.81, "Vzz_axis": "at 89° to its shortest bond (to O)", "isotope": "23Na", "quadrupole_coupling_size_MHz": 1.16, "highest_NQR_line_MHz": 0.641}, "C1": {"Vzz_1e21_V_per_m2": -0.85, "asymmetry": 0.63}, "C2": {"Vzz_1e21_V_per_m2": -1.96, "asymmetry": 0.83}, "C3": {"Vzz_1e21_V_per_m2": -2.39, "asymmetry": 0.4}, "O1": {"Vzz_1e21_V_per_m2": 12.4, "asymmetry": 0.1, "isotope": "17O", "quadrupole_coupling_size_MHz": 7.66, "highest_NQR_line_MHz": 2.29}, "O2": {"Vzz_1e21_V_per_m2": 12.3, "asymmetry": 0.08, "isotope": "17O", "quadrupole_coupling_size_MHz": 7.62, "highest_NQR_line_MHz": 2.28}, "O3": {"Vzz_1e21_V_per_m2": -14.2, "asymmetry": 0.8, "isotope": "17O", "quadrupole_coupling_size_MHz": 8.82, "highest_NQR_line_MHz": 2.41}, "O4": {"Vzz_1e21_V_per_m2": 12.7, "asymmetry": 0.23, "isotope": "17O", "quadrupole_coupling_size_MHz": 7.89, "highest_NQR_line_MHz": 2.34}, "N1": {"Vzz_1e21_V_per_m2": 5.42, "asymmetry": 0.82, "isotope": "14N", "quadrupole_coupling_size_MHz": 2.68, "highest_NQR_line_MHz": 2.56}, "N2": {"Vzz_1e21_V_per_m2": -8.09, "asymmetry": 0.9, "isotope": "14N", "quadrupole_coupling_size_MHz": 4.0, "highest_NQR_line_MHz": 3.9}, "H1": {"Vzz_1e21_V_per_m2": 3.91, "asymmetry": 0.12, "isotope": "2H", "quadrupole_coupling_size_MHz": 0.27, "highest_NQR_line_MHz": 0.21}, "H2": {"Vzz_1e21_V_per_m2": 3.51, "asymmetry": 0.13, "isotope": "2H", "quadrupole_coupling_size_MHz": 0.242, "highest_NQR_line_MHz": 0.189}, "H3": {"Vzz_1e21_V_per_m2": 2.8, "asymmetry": 0.19, "isotope": "2H", "quadrupole_coupling_size_MHz": 0.194, "highest_NQR_line_MHz": 0.154}, "H4": {"Vzz_1e21_V_per_m2": 2.9, "asymmetry": 0.09, "isotope": "2H", "quadrupole_coupling_size_MHz": 0.2, "highest_NQR_line_MHz": 0.155}, "H5": {"Vzz_1e21_V_per_m2": 2.94, "asymmetry": 0.07, "isotope": "2H", "quadrupole_coupling_size_MHz": 0.203, "highest_NQR_line_MHz": 0.156}, "S": {"Vzz_1e21_V_per_m2": -0.57, "asymmetry": 0.58, "isotope": "33S", "quadrupole_coupling_size_MHz": 0.953, "highest_NQR_line_MHz": 0.502}}}, "structure": {"cell": {"a": 10.268, "b": 6.893, "c": 10.064, "beta": 116.43}, "sites": [["Na", "4e", 0.0058, 0.0168, 0.2644], ["C", "4e", 0.3527, 0.7038, 0.5949], ["C", "4e", 0.4107, 0.7156, 0.0045], ["C", "4e", 0.466, 0.6005, 0.7027], ["O", "4e", 0.0832, 0.7481, 0.9219], ["O", "4e", 0.1528, 0.5483, 0.643], ["O", "4e", 0.1584, 0.2266, 0.9183], ["O", "4e", 0.176, 0.6013, 0.1656], ["N", "4e", 0.4193, 0.125, 0.8251], ["N", "4e", 0.4498, 0.2356, 0.946], ["H", "4e", 0.1517, 0.1721, 1.0041], ["H", "4e", 0.2627, 0.2403, 0.9484], ["H", "4e", 0.3207, 0.0565, 0.7706], ["H", "4e", 0.3556, 0.6254, 0.9079], ["H", "4e", 0.4714, 0.512, 0.793], ["S", "4e", 0.178, 0.7274, 0.58]], "relaxed_in": "r²SCAN+rVV10", "starting_structure": "a measured one from the Crystallography Open Database"}, "ground_state": {"method": "r²SCAN+rVV10", "program": "dft", "energy_above_hull_meV_per_atom": 185, "magnetic_order": "none"}, "notes_on_the_results": {"notes": ["Where the asymmetry is near 1, Vzz's sign and axis say little.", "The remaining notes are on the crystal's structure and ground state.", "Its volume ends 5% smaller than in the measured structure from which it began. The calculation leaves out thermal and zero-point expansion."]}, "run_times": {"this_property": ["r²SCAN+rVV10 single point with electric field gradients (64 atoms, 72 k-points): 24 s on 16 vCPUs (AMD EPYC)."]}}